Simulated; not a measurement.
{"material": "amorphous Ge₀.₆Mg₀.₄O₁.₃₇N₀.₁₅ on GaN", "family": "amorphous insulators on GaN and silicon carbide", "design": {"channel": "GaN", "host": "Ge", "guest": "Mg", "share": 0.4, "nitrogen": 0.1}, "what": "one periodic stack of amorphous Ge₀.₆Mg₀.₄O₁.₃₇N₀.₁₅ and GaN(0001), with two interfaces", "formula": "Ga120Mg20Ge30H18N128O77", "method": "Quenched from the melt with the learned potential PET-MAD, and partly relaxed in r²SCAN with the channel's inner planes held. The barriers use this stack's line-up, HSE06 edges for the channel, and dielectric-dependent PBE0 edges for the vibrating glass. The channel is two mirrored halves, whose backs are capped with hydrogen and face each other across a gap.", "check_against_measurements": {"summary": "Barriers for holes were compared with 18 photoemission values from three groups, mostly of simple oxides on GaN. A change of insulator within one group's values was 0.63 eV off, against 1.03 eV for predicting no change, but among the metal oxides alone it was hardly better than predicting no change. Barriers for electrons failed the same check (1.6 eV off, no better than no change), and oxynitrides, the interface's own dipole and the other properties are unchecked.", "properties": {"barrier for holes": {"bar": "missed, with an error in a change of 0.63 eV, where 0.5 was allowed and predicting no change gives 1.03", "least_change_taken_as_resolved": "0.65 eV"}}, "failed": {"barrier for electrons": "an error in a change of 1.63 eV, against a bar of 0.50 and 1.60 for predicting no change"}}, "known_limit": "Against 12 measured cases on GaN and SiC, ten of this method's conduction edges were within about 0.8 eV, as often high as low. MgO's was about 3 eV too low, and that of an oxide of Al and Ti 1.5 eV too high. So a change in the barrier for electrons between insulators was no better than predicting none.", "caveats": ["By our own rule, a cell is partly crystallised if its cations' strongest Bragg peak is over half a perfect crystal's. Glassy ones have 0.15 to 0.4 of it, and some lie between.", "The hybrid's gaps of these glasses can miss those of real films by about 2 eV either way. Silica's is 9.9 eV against a measured 8.9 (Afanas'ev and Stesmans, 2000), and MgO's barriers on GaN are 2.3 eV for holes and 0.1 for electrons, against a measured 1.2 and 2.8 (Supardan and colleagues, 2019)."], "quench_ps": 13.8, "partly_crystallised": false, "strongest_bragg_peak_of_the_cations": 0.186, "barriers_ev": {"electrons": 1.069, "holes": 1.277}, "r2scan_gap_at_one_k_point_ev": 2.097, "largest_force_left_ev_angstrom": 0.113, "structure_from_learned_potential": {"lattice_angstrom": [[9.567, 5.524, 0.0], [-9.567, 5.524, 0.0], [0.0, 0.0, 47.253]], "sites_fractional": [["Ga", 0.9985, 0.4998, 0.5947], ["Ga", 0.1697, 0.8331, 0.5934], ["Ga", 0.0014, 0.0, 0.594], ["Ga", 0.1634, 0.3331, 0.5924], ["Ga", 0.3363, 0.6609, 0.5957], ["Ga", 0.3375, 0.1695, 0.5928], ["Ga", 0.5035, 0.5046, 0.5935], ["Ga", 0.6687, 0.8358, 0.595], ["Ga", 0.5042, 0.0025, 0.591], ["Ga", 0.6647, 0.3367, 0.5928], ["Ga", 0.8332, 0.6712, 0.5961], ["Ga", 0.8369, 0.1713, 0.5926], ["N", 0.1694, 0.6626, 0.5811], ["N", 0.3355, 0.0021, 0.5798], ["N", 0.1674, 0.1662, 0.5807], ["N", 0.3329, 0.4949, 0.5795], ["N", 0.5002, 0.8313, 0.581], ["N", 0.5, 0.3347, 0.5789], ["N", 0.67, 0.6715, 0.5803], ["N", 0.8359, 0.0039, 0.5805], ["N", 0.6705, 0.1714, 0.5791], ["N", 0.8339, 0.505, 0.5818], ["N", 0.0015, 0.8336, 0.5804], ["N", 0.9997, 0.3373, 0.5793], ["Ga", 0.1675, 0.6656, 0.5395], ["Ga", 0.3331, 0.0002, 0.5385], ["Ga", 0.1665, 0.1663, 0.539], ["Ga", 0.3336, 0.4994, 0.5387], ["Ga", 0.5, 0.8319, 0.5392], ["Ga", 0.4999, 0.3336, 0.5384], ["Ga", 0.6676, 0.6674, 0.5392], ["Ga", 0.8335, 0.0002, 0.5391], ["Ga", 0.6676, 0.1677, 0.5382], ["Ga", 0.8338, 0.5014, 0.5395], ["Ga", 0.9998, 0.833, 0.5392], ["Ga", 0.9998, 0.3342, 0.5384], ["N", 0.0, 0.5, 0.5253], ["N", 0.1667, 0.8333, 0.5253], ["N", 0.0, 0.0, 0.5253], ["N", 0.1667, 0.3333, 0.5253], ["N", 0.3333, 0.6667, 0.5253], ["N", 0.3333, 0.1667, 0.5253], ["N", 0.5, 0.5, 0.5253], ["N", 0.6667, 0.8333, 0.5253], ["N", 0.5, 0.0, 0.5253], ["N", 0.6667, 0.3333, 0.5253], ["N", 0.8333, 0.6667, 0.5253], ["N", 0.8333, 0.1667, 0.5253], ["Ga", 0.0, 0.5, 0.4838], ["Ga", 0.1667, 0.8333, 0.4838], ["Ga", 0.0, 0.0, 0.4838], ["Ga", 0.1667, 0.3333, 0.4838], ["Ga", 0.3333, 0.6667, 0.4838], ["Ga", 0.3333, 0.1667, 0.4838], ["Ga", 0.5, 0.5, 0.4838], ["Ga", 0.6667, 0.8333, 0.4838], ["Ga", 0.5, 0.0, 0.4838], ["Ga", 0.6667, 0.3333, 0.4838], ["Ga", 0.8333, 0.6667, 0.4838], ["Ga", 0.8333, 0.1667, 0.4838], ["N", 0.1667, 0.6667, 0.4703], ["N", 0.3333, 1.0, 0.4703], ["N", 0.1667, 0.1667, 0.4703], ["N", 0.3333, 0.5, 0.4703], ["N", 0.5, 0.8333, 0.4703], ["N", 0.5, 0.3333, 0.4703], ["N", 0.6667, 0.6667, 0.4703], ["N", 0.8333, 1.0, 0.4703], ["N", 0.6667, 0.1667, 0.4703], ["N", 0.8333, 0.5, 0.4703], ["N", 0.0, 0.8333, 0.4703], ["N", 1.0, 0.3333, 0.4703], ["Ga", 0.1667, 0.6667, 0.4289], ["Ga", 0.3333, 1.0, 0.4289], ["Ga", 0.1667, 0.1667, 0.4289], ["Ga", 0.3333, 0.5, 0.4289], ["Ga", 0.5, 0.8333, 0.4289], ["Ga", 0.5, 0.3333, 0.4289], ["Ga", 0.6667, 0.6667, 0.4289], ["Ga", 0.8333, 1.0, 0.4289], ["Ga", 0.6667, 0.1667, 0.4289], ["Ga", 0.8333, 0.5, 0.4289], ["Ga", 0.0, 0.8333, 0.4289], ["Ga", 1.0, 0.3333, 0.4289], ["N", 0.0, 0.5, 0.4153], ["N", 0.1667, 0.8333, 0.4153], ["N", 0.0, 0.0, 0.4153], ["N", 0.1667, 0.3333, 0.4153], ["N", 0.3333, 0.6667, 0.4153], ["N", 0.3333, 0.1667, 0.4153], ["N", 0.5, 0.5, 0.4153], ["N", 0.6667, 0.8333, 0.4153], ["N", 0.5, 0.0, 0.4153], ["N", 0.6667, 0.3333, 0.4153], ["N", 0.8333, 0.6667, 0.4153], ["N", 0.8333, 0.1667, 0.4153], ["Ga", 0.0, 0.5, 0.3739], ["Ga", 0.1667, 0.8333, 0.3739], ["Ga", 0.0, 0.0, 0.3739], ["Ga", 0.1667, 0.3333, 0.3739], ["Ga", 0.3333, 0.6667, 0.3739], ["Ga", 0.3333, 0.1667, 0.3739], ["Ga", 0.5, 0.5, 0.3739], ["Ga", 0.6667, 0.8333, 0.3739], ["Ga", 0.5, 0.0, 0.3739], ["Ga", 0.6667, 0.3333, 0.3739], ["Ga", 0.8333, 0.6667, 0.3739], ["Ga", 0.8333, 0.1667, 0.3739], ["N", 0.1667, 0.6667, 0.3604], ["N", 0.3333, 1.0, 0.3604], ["N", 0.1667, 0.1667, 0.3604], ["N", 0.3333, 0.5, 0.3604], ["N", 0.5, 0.8333, 0.3604], ["N", 0.5, 0.3333, 0.3604], ["N", 0.6667, 0.6667, 0.3604], ["N", 0.8333, 1.0, 0.3604], ["N", 0.6667, 0.1667, 0.3604], ["N", 0.8333, 0.5, 0.3604], ["N", 0.0, 0.8333, 0.3604], ["N", 1.0, 0.3333, 0.3604], ["H", 0.3333, 1.0, 0.3388], ["H", 0.1667, 0.1667, 0.3388], ["H", 0.3333, 0.5, 0.3388], ["H", 0.5, 0.8333, 0.3388], ["H", 0.6667, 0.6667, 0.3388], ["H", 0.6667, 0.1667, 0.3388], ["H", 0.8333, 0.5, 0.3388], ["H", 0.0, 0.8333, 0.3388], ["H", 1.0, 0.3333, 0.3388], ["Ga", 0.0054, 0.5054, 0.0032], ["Ga", 0.1643, 0.8297, 0.0015], ["Ga", 0.0076, 0.0048, 0.0005], ["Ga", 0.1701, 0.3398, 0.0007], ["Ga", 0.3413, 0.6773, 0.0013], ["Ga", 0.3331, 0.1674, 0.9995], ["Ga", 0.4999, 0.5042, 0.9998], ["Ga", 0.6804, 0.8413, 0.9984], ["Ga", 0.504, 0.0108, 0.9988], ["Ga", 0.6677, 0.3401, 0.9994], ["Ga", 0.8361, 0.6723, 0.0018], ["Ga", 0.8348, 0.1755, 0.0001], ["N", 0.1716, 0.6691, 0.0153], ["N", 0.3332, 0.9992, 0.0132], ["N", 0.1709, 0.172, 0.0135], ["N", 0.3371, 0.508, 0.0136], ["N", 0.5133, 0.8458, 0.0119], ["N", 0.499, 0.3356, 0.0133], ["N", 0.6677, 0.6714, 0.0139], ["N", 0.8416, 0.0109, 0.0129], ["N", 0.668, 0.1742, 0.0136], ["N", 0.8355, 0.504, 0.0136], ["N", 0.0015, 0.8357, 0.015], ["N", 0.0016, 0.3363, 0.0143], ["Ga", 0.1676, 0.6672, 0.056], ["Ga", 0.3337, 0.0, 0.0547], ["Ga", 0.1675, 0.1671, 0.0548], ["Ga", 0.3342, 0.5011, 0.0549], ["Ga", 0.503, 0.836, 0.0542], ["Ga", 0.4997, 0.3335, 0.0546], ["Ga", 0.6663, 0.6675, 0.0549], ["Ga", 0.8344, 0.0014, 0.0545], ["Ga", 0.6666, 0.1676, 0.0548], ["Ga", 0.8328, 0.5001, 0.0552], ["Ga", 0.0002, 0.8336, 0.0556], ["Ga", 0.0001, 0.3329, 0.0554], ["N", 0.0, 0.5, 0.0685], ["N", 0.1667, 0.8333, 0.0685], ["N", 0.0, 0.0, 0.0685], ["N", 0.1667, 0.3333, 0.0685], ["N", 0.3333, 0.6667, 0.0685], ["N", 0.3333, 0.1667, 0.0685], ["N", 0.5, 0.5, 0.0685], ["N", 0.6667, 0.8333, 0.0685], ["N", 0.5, 0.0, 0.0685], ["N", 0.6667, 0.3333, 0.0685], ["N", 0.8333, 0.6667, 0.0685], ["N", 0.8333, 0.1667, 0.0685], ["Ga", 0.0, 0.5, 0.1099], ["Ga", 0.1667, 0.8333, 0.1099], ["Ga", 0.0, 0.0, 0.1099], ["Ga", 0.1667, 0.3333, 0.1099], ["Ga", 0.3333, 0.6667, 0.1099], ["Ga", 0.3333, 0.1667, 0.1099], ["Ga", 0.5, 0.5, 0.1099], ["Ga", 0.6667, 0.8333, 0.1099], ["Ga", 0.5, 0.0, 0.1099], ["Ga", 0.6667, 0.3333, 0.1099], ["Ga", 0.8333, 0.6667, 0.1099], ["Ga", 0.8333, 0.1667, 0.1099], ["N", 0.1667, 0.6667, 0.1235], ["N", 0.3333, 1.0, 0.1235], ["N", 0.1667, 0.1667, 0.1235], ["N", 0.3333, 0.5, 0.1235], ["N", 0.5, 0.8333, 0.1235], ["N", 0.5, 0.3333, 0.1235], ["N", 0.6667, 0.6667, 0.1235], ["N", 0.8333, 1.0, 0.1235], ["N", 0.6667, 0.1667, 0.1235], ["N", 0.8333, 0.5, 0.1235], ["N", 0.0, 0.8333, 0.1235], ["N", 1.0, 0.3333, 0.1235], ["Ga", 0.1667, 0.6667, 0.1649], ["Ga", 0.3333, 1.0, 0.1649], ["Ga", 0.1667, 0.1667, 0.1649], ["Ga", 0.3333, 0.5, 0.1649], ["Ga", 0.5, 0.8333, 0.1649], ["Ga", 0.5, 0.3333, 0.1649], ["Ga", 0.6667, 0.6667, 0.1649], ["Ga", 0.8333, 1.0, 0.1649], ["Ga", 0.6667, 0.1667, 0.1649], ["Ga", 0.8333, 0.5, 0.1649], ["Ga", 0.0, 0.8333, 0.1649], ["Ga", 1.0, 0.3333, 0.1649], ["N", 0.0, 0.5, 0.1784], ["N", 0.1667, 0.8333, 0.1784], ["N", 0.0, 0.0, 0.1784], ["N", 0.1667, 0.3333, 0.1784], ["N", 0.3333, 0.6667, 0.1784], ["N", 0.3333, 0.1667, 0.1784], ["N", 0.5, 0.5, 0.1784], ["N", 0.6667, 0.8333, 0.1784], ["N", 0.5, 0.0, 0.1784], ["N", 0.6667, 0.3333, 0.1784], ["N", 0.8333, 0.6667, 0.1784], ["N", 0.8333, 0.1667, 0.1784], ["Ga", 0.0, 0.5, 0.2199], ["Ga", 0.1667, 0.8333, 0.2199], ["Ga", 0.0, 0.0, 0.2199], ["Ga", 0.1667, 0.3333, 0.2199], ["Ga", 0.3333, 0.6667, 0.2199], ["Ga", 0.3333, 0.1667, 0.2199], ["Ga", 0.5, 0.5, 0.2199], ["Ga", 0.6667, 0.8333, 0.2199], ["Ga", 0.5, 0.0, 0.2199], ["Ga", 0.6667, 0.3333, 0.2199], ["Ga", 0.8333, 0.6667, 0.2199], ["Ga", 0.8333, 0.1667, 0.2199], ["N", 0.1667, 0.6667, 0.2334], ["N", 0.3333, 1.0, 0.2334], ["N", 0.1667, 0.1667, 0.2334], ["N", 0.3333, 0.5, 0.2334], ["N", 0.5, 0.8333, 0.2334], ["N", 0.5, 0.3333, 0.2334], ["N", 0.6667, 0.6667, 0.2334], ["N", 0.8333, 1.0, 0.2334], ["N", 0.6667, 0.1667, 0.2334], ["N", 0.8333, 0.5, 0.2334], ["N", 0.0, 0.8333, 0.2334], ["N", 1.0, 0.3333, 0.2334], ["H", 0.3333, 1.0, 0.255], ["H", 0.1667, 0.1667, 0.255], ["H", 0.3333, 0.5, 0.255], ["H", 0.5, 0.8333, 0.255], ["H", 0.6667, 0.6667, 0.255], ["H", 0.6667, 0.1667, 0.255], ["H", 0.8333, 0.5, 0.255], ["H", 0.0, 0.8333, 0.255], ["H", 1.0, 0.3333, 0.255], ["O", 0.1388, 0.9253, 0.7347], ["O", 0.1471, 0.0752, 0.7825], ["O", 0.4841, 0.6069, 0.8106], ["O", 0.6582, 0.1591, 0.681], ["O", 0.6979, 0.6744, 0.8461], ["N", 0.3552, 0.0302, 0.689], ["Ge", 0.0947, 0.5463, 0.8414], ["O", 0.1408, 0.5155, 0.7781], ["O", 0.204, 0.562, 0.9212], ["O", 0.0151, 0.4264, 0.8703], ["O", 0.5795, 0.2448, 0.8439], ["Mg", 0.4134, 0.8344, 0.7583], ["O", 0.5413, 0.3331, 0.6821], ["O", 0.9426, 0.4531, 0.8184], ["O", 0.4625, 0.4373, 0.8647], ["O", 0.3863, 0.0091, 0.7627], ["O", 0.568, 0.5001, 0.6292], ["O", 0.8139, 0.6726, 0.9622], ["O", 0.5131, 0.5116, 0.9608], ["Ge", 0.1234, 0.3511, 0.7699], ["O", 0.5869, 0.2543, 0.7298], ["Ge", 0.0242, 0.3647, 0.6525], ["O", 0.4813, 0.6802, 0.875], ["O", 0.344, 0.1889, 0.6328], ["N", 0.1769, 0.3556, 0.7327], ["O", 0.7923, 0.1736, 0.8365], ["O", 0.4885, 0.4615, 0.7419], ["O", 0.6069, 0.9023, 0.9143], ["O", 0.9367, 0.8442, 0.8639], ["Mg", 0.6174, 0.4387, 0.7178], ["Ge", 0.4759, 0.3503, 0.6489], ["O", 0.2894, 0.7743, 0.7239], ["Ge", 0.7732, 0.6623, 0.7591], ["O", 0.2826, 0.3945, 0.7883], ["Mg", 0.7525, 0.9112, 0.7186], ["Ge", 0.3397, 0.5459, 0.6634], ["O", 0.1337, 0.814, 0.7885], ["Ge", 0.5202, 0.1702, 0.698], ["O", 0.399, 0.6356, 0.7585], ["O", 0.8165, 0.2058, 0.9607], ["Ge", 0.8973, 0.3683, 0.9421], ["Ge", 0.845, 0.8512, 0.6483], ["O", 0.9026, 0.948, 0.8122], ["O", 0.3558, 0.001, 0.8202], ["Ge", 0.8473, 0.3998, 0.8831], ["O", 0.3344, 0.1396, 0.9605], ["Ge", 0.5099, 0.5865, 0.8461], ["N", 0.4266, 0.6111, 0.6987], ["Ge", 0.8743, 0.8628, 0.943], ["O", 0.4699, 0.2094, 0.9087], ["Mg", 0.8169, 0.6578, 0.8846], ["O", 0.9466, 0.8068, 0.9156], ["Ge", 0.4164, 0.179, 0.8254], ["O", 0.3597, 0.768, 0.7986], ["Mg", 0.4836, 0.4523, 0.7838], ["O", 0.8687, 0.7091, 0.6359], ["Ge", 0.6351, 0.1336, 0.8596], ["O", 0.177, 0.3428, 0.9629], ["O", 0.6587, 0.5715, 0.9122], ["O", 0.5192, 0.0518, 0.9586], ["O", 0.7097, 0.5637, 0.7894], ["O", 0.3879, 0.6198, 0.6299], ["Ge", 0.2132, 0.973, 0.7692], ["O", 0.9852, 0.489, 0.6351], ["Ge", 0.8147, 0.8564, 0.8411], ["O", 0.7288, 0.2799, 0.7894], ["Mg", 0.7476, 0.4401, 0.8179], ["Ge", 0.6656, 0.5212, 0.9467], ["O", 0.2336, 0.5217, 0.8317], ["O", 0.8057, 0.5016, 0.862], ["O", 0.9325, 0.0768, 0.7305], ["Mg", 0.0161, 0.9309, 0.7034], ["Mg", 0.7804, 0.076, 0.9261], ["O", 0.2803, 0.3619, 0.9079], ["Ge", 0.014, 0.9835, 0.8894], ["O", 0.1675, 0.5015, 0.6716], ["O", 0.8776, 0.4778, 0.9173], ["O", 0.1309, 0.7871, 0.9632], ["O", 0.3957, 0.8025, 0.6692], ["Ge", 0.0543, 0.2167, 0.7086], ["O", 0.0014, 0.9983, 0.634], ["Ge", 0.2473, 0.8193, 0.8154], ["Mg", 0.0299, 0.6862, 0.6523], ["Mg", 0.4668, 0.5242, 0.9025], ["O", 0.024, 0.5095, 0.9633], ["O", 0.1867, 0.8246, 0.631], ["O", 0.8346, 0.8626, 0.6851], ["Mg", 0.9291, 0.2108, 0.8699], ["O", 0.7945, 0.5913, 0.7295], ["Mg", 0.1013, 0.1219, 0.8228], ["Ge", 0.6695, 0.174, 0.6445], ["O", 0.0786, 0.7974, 0.6874], ["Ge", 0.4329, 0.7787, 0.7025], ["O", 0.2727, 0.8314, 0.919], ["O", 0.9068, 0.0057, 0.9157], ["Ge", 0.571, 0.8665, 0.8783], ["N", 0.7531, 0.2115, 0.89], ["O", 0.5275, 0.0232, 0.6299], ["O", 0.7369, 0.876, 0.9601], ["Ge", 0.1689, 0.3891, 0.9287], ["O", 0.1872, 0.0248, 0.8975], ["N", 0.4896, 0.9599, 0.8654], ["Mg", 0.5545, 0.1953, 0.7682], ["O", 0.0359, 0.1197, 0.8651], ["O", 0.9863, 0.2972, 0.9202], ["O", 0.3445, 0.7265, 0.9637], ["Ge", 0.5006, 0.1971, 0.9435], ["Ge", 0.3103, 0.579, 0.7958], ["O", 0.1096, 0.2985, 0.6305], ["O", 0.4808, 0.2812, 0.7953], ["Ge", 0.8677, 0.2732, 0.8045], ["Mg", 0.2769, 0.8842, 0.8786], ["O", 0.8326, 0.2045, 0.6322], ["Mg", 0.9419, 0.0194, 0.7718], ["O", 0.804, 0.8295, 0.7544], ["N", 0.162, 0.7314, 0.8476], ["O", 0.7366, 0.932, 0.8619], ["Mg", 0.3541, 0.9324, 0.6518], ["O", 0.0281, 0.9725, 0.9628], ["O", 0.6408, 0.3088, 0.6322], ["O", 0.1224, 0.1265, 0.6903], ["O", 0.34, 0.3819, 0.6633], ["O", 0.2815, 0.1773, 0.8436], ["Ge", 0.3628, 0.5068, 0.7312], ["Ge", 0.188, 0.6829, 0.9438], ["Mg", 0.1778, 0.9555, 0.938], ["Mg", 0.1692, 0.1762, 0.6512], ["N", 0.9797, 0.2133, 0.7899], ["O", 0.5675, 0.8897, 0.7258], ["O", 0.7003, 0.8458, 0.6332], ["Mg", 0.3256, 0.2338, 0.8847], ["Ge", 0.2295, 0.8809, 0.7081], ["O", 0.9575, 0.254, 0.683], ["Mg", 0.4569, 0.8818, 0.9369], ["N", 0.6629, 0.3562, 0.9581]]}, "structure_after_r2scan": {"lattice_angstrom": [[9.567, 5.524, 0.0], [-9.567, 5.524, 0.0], [0.0, 0.0, 47.253]], "sites_fractional": [["Ga", 0.9966, 0.4964, 0.5943], ["Ga", 0.1684, 0.8293, 0.594], ["Ga", 0.999, 0.9971, 0.594], ["Ga", 0.1621, 0.3316, 0.5925], ["Ga", 0.3332, 0.6568, 0.5949], ["Ga", 0.3353, 0.1686, 0.5932], ["Ga", 0.502, 0.5011, 0.5939], ["Ga", 0.6665, 0.8324, 0.5946], ["Ga", 0.5024, 0.9998, 0.5912], ["Ga", 0.6635, 0.3333, 0.5931], ["Ga", 0.8324, 0.668, 0.5956], ["Ga", 0.8353, 0.1684, 0.5928], ["N", 0.1672, 0.6598, 0.5807], ["N", 0.3337, 0.0004, 0.5804], ["N", 0.1648, 0.1639, 0.5807], ["N", 0.3323, 0.4919, 0.5792], ["N", 0.4981, 0.8286, 0.5809], ["N", 0.4992, 0.3324, 0.5792], ["N", 0.6683, 0.6678, 0.5803], ["N", 0.8339, 0.001, 0.5805], ["N", 0.6688, 0.1679, 0.5791], ["N", 0.8322, 0.5019, 0.5814], ["N", 0.0012, 0.8316, 0.5805], ["N", 0.9977, 0.3341, 0.5791], ["Ga", 0.167, 0.6653, 0.5394], ["Ga", 0.3329, 0.0002, 0.5389], ["Ga", 0.1663, 0.1662, 0.5391], ["Ga", 0.3335, 0.4989, 0.5386], ["Ga", 0.4997, 0.8318, 0.5392], ["Ga", 0.4998, 0.3334, 0.5386], ["Ga", 0.6673, 0.6668, 0.5392], ["Ga", 0.8334, 0.0001, 0.5391], ["Ga", 0.6674, 0.1674, 0.5384], ["Ga", 0.8334, 0.501, 0.5395], ["Ga", 0.9999, 0.8329, 0.5393], ["Ga", 0.9997, 0.3339, 0.5384], ["N", 0.0, 0.5, 0.5253], ["N", 0.1667, 0.8333, 0.5253], ["N", 0.0, 0.0, 0.5253], ["N", 0.1667, 0.3333, 0.5253], ["N", 0.3333, 0.6667, 0.5253], ["N", 0.3333, 0.1667, 0.5253], ["N", 0.5, 0.5, 0.5253], ["N", 0.6667, 0.8333, 0.5253], ["N", 0.5, 0.0, 0.5253], ["N", 0.6667, 0.3333, 0.5253], ["N", 0.8333, 0.6667, 0.5253], ["N", 0.8333, 0.1667, 0.5253], ["Ga", 0.0, 0.5, 0.4838], ["Ga", 0.1667, 0.8333, 0.4838], ["Ga", 0.0, 0.0, 0.4838], ["Ga", 0.1667, 0.3333, 0.4838], ["Ga", 0.3333, 0.6667, 0.4838], ["Ga", 0.3333, 0.1667, 0.4838], ["Ga", 0.5, 0.5, 0.4838], ["Ga", 0.6667, 0.8333, 0.4838], ["Ga", 0.5, 0.0, 0.4838], ["Ga", 0.6667, 0.3333, 0.4838], ["Ga", 0.8333, 0.6667, 0.4838], ["Ga", 0.8333, 0.1667, 0.4838], ["N", 0.1667, 0.6667, 0.4703], ["N", 0.3333, 1.0, 0.4703], ["N", 0.1667, 0.1667, 0.4703], ["N", 0.3333, 0.5, 0.4703], ["N", 0.5, 0.8333, 0.4703], ["N", 0.5, 0.3333, 0.4703], ["N", 0.6667, 0.6667, 0.4703], ["N", 0.8333, 1.0, 0.4703], ["N", 0.6667, 0.1667, 0.4703], ["N", 0.8333, 0.5, 0.4703], ["N", 0.0, 0.8333, 0.4703], ["N", 1.0, 0.3333, 0.4703], ["Ga", 0.1667, 0.6667, 0.4289], ["Ga", 0.3333, 1.0, 0.4289], ["Ga", 0.1667, 0.1667, 0.4289], ["Ga", 0.3333, 0.5, 0.4289], ["Ga", 0.5, 0.8333, 0.4289], ["Ga", 0.5, 0.3333, 0.4289], ["Ga", 0.6667, 0.6667, 0.4289], ["Ga", 0.8333, 1.0, 0.4289], ["Ga", 0.6667, 0.1667, 0.4289], ["Ga", 0.8333, 0.5, 0.4289], ["Ga", 0.0, 0.8333, 0.4289], ["Ga", 1.0, 0.3333, 0.4289], ["N", 0.0, 0.5, 0.4153], ["N", 0.1667, 0.8333, 0.4153], ["N", 0.0, 0.0, 0.4153], ["N", 0.1667, 0.3333, 0.4153], ["N", 0.3333, 0.6667, 0.4153], ["N", 0.3333, 0.1667, 0.4153], ["N", 0.5, 0.5, 0.4153], ["N", 0.6667, 0.8333, 0.4153], ["N", 0.5, 0.0, 0.4153], ["N", 0.6667, 0.3333, 0.4153], ["N", 0.8333, 0.6667, 0.4153], ["N", 0.8333, 0.1667, 0.4153], ["Ga", 0.0, 0.5, 0.3739], ["Ga", 0.1667, 0.8333, 0.3739], ["Ga", 0.0, 0.0, 0.3739], ["Ga", 0.1667, 0.3333, 0.3739], ["Ga", 0.3333, 0.6667, 0.3739], ["Ga", 0.3333, 0.1667, 0.3739], ["Ga", 0.5, 0.5, 0.3739], ["Ga", 0.6667, 0.8333, 0.3739], ["Ga", 0.5, 0.0, 0.3739], ["Ga", 0.6667, 0.3333, 0.3739], ["Ga", 0.8333, 0.6667, 0.3739], ["Ga", 0.8333, 0.1667, 0.3739], ["N", 0.1667, 0.6667, 0.3604], ["N", 0.3333, 1.0, 0.3604], ["N", 0.1667, 0.1667, 0.3604], ["N", 0.3333, 0.5, 0.3604], ["N", 0.5, 0.8333, 0.3604], ["N", 0.5, 0.3333, 0.3604], ["N", 0.6667, 0.6667, 0.3604], ["N", 0.8333, 1.0, 0.3604], ["N", 0.6667, 0.1667, 0.3604], ["N", 0.8333, 0.5, 0.3604], ["N", 0.0, 0.8333, 0.3604], ["N", 1.0, 0.3333, 0.3604], ["H", 0.3333, 1.0, 0.3388], ["H", 0.1667, 0.1667, 0.3388], ["H", 0.3333, 0.5, 0.3388], ["H", 0.5, 0.8333, 0.3388], ["H", 0.6667, 0.6667, 0.3388], ["H", 0.6667, 0.1667, 0.3388], ["H", 0.8333, 0.5, 0.3388], ["H", 0.0, 0.8333, 0.3388], ["H", 1.0, 0.3333, 0.3388], ["Ga", 0.0026, 0.5021, 0.0029], ["Ga", 0.1616, 0.8264, 0.0011], ["Ga", 0.0051, 0.0015, 0.0], ["Ga", 0.1677, 0.3363, 0.0007], ["Ga", 0.3378, 0.6741, 0.0008], ["Ga", 0.3299, 0.1637, 0.9992], ["Ga", 0.4966, 0.5016, 0.9997], ["Ga", 0.6773, 0.8382, 0.9983], ["Ga", 0.5009, 0.0066, 0.9984], ["Ga", 0.6629, 0.3359, 0.9993], ["Ga", 0.8336, 0.6691, 0.0019], ["Ga", 0.8319, 0.1717, 0.0005], ["N", 0.1686, 0.6658, 0.0153], ["N", 0.3309, 0.996, 0.0131], ["N", 0.1682, 0.1684, 0.0134], ["N", 0.3342, 0.5055, 0.0135], ["N", 0.5101, 0.8424, 0.0117], ["N", 0.4951, 0.333, 0.0135], ["N", 0.6656, 0.669, 0.0139], ["N", 0.8394, 0.0075, 0.0129], ["N", 0.6647, 0.1707, 0.0135], ["N", 0.8327, 0.5004, 0.0133], ["N", 0.9993, 0.8329, 0.0149], ["N", 0.9994, 0.3336, 0.0142], ["Ga", 0.1673, 0.667, 0.0558], ["Ga", 0.3334, 0.9996, 0.0545], ["Ga", 0.1672, 0.1666, 0.0547], ["Ga", 0.3339, 0.5009, 0.0548], ["Ga", 0.5025, 0.8356, 0.0541], ["Ga", 0.4989, 0.3331, 0.0546], ["Ga", 0.6659, 0.6672, 0.0549], ["Ga", 0.8343, 0.001, 0.0545], ["Ga", 0.6659, 0.1671, 0.0548], ["Ga", 0.8325, 0.4997, 0.0551], ["Ga", 0.0, 0.8334, 0.0555], ["Ga", 0.9999, 0.3327, 0.0554], ["N", 0.0, 0.5, 0.0685], ["N", 0.1667, 0.8333, 0.0685], ["N", 0.0, 0.0, 0.0685], ["N", 0.1667, 0.3333, 0.0685], ["N", 0.3333, 0.6667, 0.0685], ["N", 0.3333, 0.1667, 0.0685], ["N", 0.5, 0.5, 0.0685], ["N", 0.6667, 0.8333, 0.0685], ["N", 0.5, 0.0, 0.0685], ["N", 0.6667, 0.3333, 0.0685], ["N", 0.8333, 0.6667, 0.0685], ["N", 0.8333, 0.1667, 0.0685], ["Ga", 0.0, 0.5, 0.1099], ["Ga", 0.1667, 0.8333, 0.1099], ["Ga", 0.0, 0.0, 0.1099], ["Ga", 0.1667, 0.3333, 0.1099], ["Ga", 0.3333, 0.6667, 0.1099], ["Ga", 0.3333, 0.1667, 0.1099], ["Ga", 0.5, 0.5, 0.1099], ["Ga", 0.6667, 0.8333, 0.1099], ["Ga", 0.5, 0.0, 0.1099], ["Ga", 0.6667, 0.3333, 0.1099], ["Ga", 0.8333, 0.6667, 0.1099], ["Ga", 0.8333, 0.1667, 0.1099], ["N", 0.1667, 0.6667, 0.1235], ["N", 0.3333, 1.0, 0.1235], ["N", 0.1667, 0.1667, 0.1235], ["N", 0.3333, 0.5, 0.1235], ["N", 0.5, 0.8333, 0.1235], ["N", 0.5, 0.3333, 0.1235], ["N", 0.6667, 0.6667, 0.1235], ["N", 0.8333, 1.0, 0.1235], ["N", 0.6667, 0.1667, 0.1235], ["N", 0.8333, 0.5, 0.1235], ["N", 0.0, 0.8333, 0.1235], ["N", 1.0, 0.3333, 0.1235], ["Ga", 0.1667, 0.6667, 0.1649], ["Ga", 0.3333, 1.0, 0.1649], ["Ga", 0.1667, 0.1667, 0.1649], ["Ga", 0.3333, 0.5, 0.1649], ["Ga", 0.5, 0.8333, 0.1649], ["Ga", 0.5, 0.3333, 0.1649], ["Ga", 0.6667, 0.6667, 0.1649], ["Ga", 0.8333, 1.0, 0.1649], ["Ga", 0.6667, 0.1667, 0.1649], ["Ga", 0.8333, 0.5, 0.1649], ["Ga", 0.0, 0.8333, 0.1649], ["Ga", 1.0, 0.3333, 0.1649], ["N", 0.0, 0.5, 0.1784], ["N", 0.1667, 0.8333, 0.1784], ["N", 0.0, 0.0, 0.1784], ["N", 0.1667, 0.3333, 0.1784], ["N", 0.3333, 0.6667, 0.1784], ["N", 0.3333, 0.1667, 0.1784], ["N", 0.5, 0.5, 0.1784], ["N", 0.6667, 0.8333, 0.1784], ["N", 0.5, 0.0, 0.1784], ["N", 0.6667, 0.3333, 0.1784], ["N", 0.8333, 0.6667, 0.1784], ["N", 0.8333, 0.1667, 0.1784], ["Ga", 0.0, 0.5, 0.2199], ["Ga", 0.1667, 0.8333, 0.2199], ["Ga", 0.0, 0.0, 0.2199], ["Ga", 0.1667, 0.3333, 0.2199], ["Ga", 0.3333, 0.6667, 0.2199], ["Ga", 0.3333, 0.1667, 0.2199], ["Ga", 0.5, 0.5, 0.2199], ["Ga", 0.6667, 0.8333, 0.2199], ["Ga", 0.5, 0.0, 0.2199], ["Ga", 0.6667, 0.3333, 0.2199], ["Ga", 0.8333, 0.6667, 0.2199], ["Ga", 0.8333, 0.1667, 0.2199], ["N", 0.1667, 0.6667, 0.2334], ["N", 0.3333, 1.0, 0.2334], ["N", 0.1667, 0.1667, 0.2334], ["N", 0.3333, 0.5, 0.2334], ["N", 0.5, 0.8333, 0.2334], ["N", 0.5, 0.3333, 0.2334], ["N", 0.6667, 0.6667, 0.2334], ["N", 0.8333, 1.0, 0.2334], ["N", 0.6667, 0.1667, 0.2334], ["N", 0.8333, 0.5, 0.2334], ["N", 0.0, 0.8333, 0.2334], ["N", 1.0, 0.3333, 0.2334], ["H", 0.3333, 1.0, 0.255], ["H", 0.1667, 0.1667, 0.255], ["H", 0.3333, 0.5, 0.255], ["H", 0.5, 0.8333, 0.255], ["H", 0.6667, 0.6667, 0.255], ["H", 0.6667, 0.1667, 0.255], ["H", 0.8333, 0.5, 0.255], ["H", 0.0, 0.8333, 0.255], ["H", 1.0, 0.3333, 0.255], ["O", 0.1324, 0.9163, 0.7347], ["O", 0.1274, 0.0537, 0.7832], ["O", 0.4611, 0.5794, 0.8121], ["O", 0.6529, 0.1566, 0.681], ["O", 0.6866, 0.6533, 0.8457], ["N", 0.3516, 0.0016, 0.6881], ["Ge", 0.0661, 0.5134, 0.8424], ["O", 0.1188, 0.4941, 0.7796], ["O", 0.1957, 0.5477, 0.9208], ["O", 0.9874, 0.3939, 0.871], ["O", 0.5535, 0.2115, 0.8441], ["Mg", 0.3908, 0.8101, 0.7615], ["O", 0.5183, 0.3157, 0.6822], ["O", 0.9158, 0.4214, 0.8191], ["O", 0.4607, 0.418, 0.8663], ["O", 0.3661, 0.9833, 0.7675], ["O", 0.5565, 0.4939, 0.6304], ["O", 0.8075, 0.6661, 0.9624], ["O", 0.5084, 0.5129, 0.9607], ["Ge", 0.0985, 0.3294, 0.7708], ["O", 0.56, 0.2303, 0.73], ["Ge", 0.0172, 0.3582, 0.6526], ["O", 0.468, 0.6556, 0.8753], ["O", 0.3307, 0.1919, 0.6329], ["N", 0.1568, 0.3366, 0.7341], ["O", 0.7664, 0.1425, 0.8372], ["O", 0.4661, 0.4385, 0.744], ["O", 0.5875, 0.8728, 0.9153], ["O", 0.9253, 0.8247, 0.864], ["Mg", 0.5905, 0.4154, 0.7187], ["Ge", 0.452, 0.3503, 0.6509], ["O", 0.2761, 0.7599, 0.7252], ["Ge", 0.7442, 0.6345, 0.7601], ["O", 0.2564, 0.3688, 0.7894], ["Mg", 0.7387, 0.8896, 0.7191], ["Ge", 0.3283, 0.5565, 0.6651], ["O", 0.1073, 0.7884, 0.7883], ["Ge", 0.5064, 0.154, 0.697], ["O", 0.3766, 0.6143, 0.7608], ["O", 0.8115, 0.1957, 0.9612], ["Ge", 0.9018, 0.3526, 0.9415], ["Ge", 0.8372, 0.8412, 0.6482], ["O", 0.8846, 0.9271, 0.8125], ["O", 0.3043, 0.9633, 0.8288], ["Ge", 0.8212, 0.3695, 0.8841], ["O", 0.3262, 0.1291, 0.9605], ["Ge", 0.4993, 0.5628, 0.8469], ["N", 0.41, 0.5937, 0.7019], ["Ge", 0.8691, 0.8511, 0.9429], ["O", 0.4621, 0.1951, 0.9086], ["Mg", 0.8108, 0.6397, 0.8846], ["O", 0.9443, 0.7948, 0.916], ["Ge", 0.3886, 0.148, 0.8264], ["O", 0.3328, 0.7425, 0.8011], ["Mg", 0.4556, 0.4203, 0.7856], ["O", 0.8645, 0.7019, 0.6354], ["Ge", 0.6127, 0.1049, 0.8606], ["O", 0.1724, 0.3333, 0.963], ["O", 0.6558, 0.5625, 0.9126], ["O", 0.5136, 0.0421, 0.9581], ["O", 0.6823, 0.5323, 0.79], ["O", 0.3662, 0.6043, 0.6295], ["Ge", 0.1922, 0.9508, 0.7702], ["O", 0.9761, 0.4797, 0.6343], ["Ge", 0.8012, 0.8357, 0.8416], ["O", 0.7035, 0.2506, 0.7899], ["Mg", 0.7232, 0.4117, 0.8191], ["Ge", 0.658, 0.5129, 0.9473], ["O", 0.207, 0.4915, 0.8331], ["O", 0.7826, 0.4732, 0.863], ["O", 0.9225, 0.0529, 0.7299], ["Mg", 0.0053, 0.9199, 0.7039], ["Mg", 0.7585, 0.0409, 0.93], ["O", 0.2781, 0.3487, 0.9084], ["Ge", 0.0036, 0.9676, 0.8888], ["O", 0.1513, 0.5019, 0.672], ["O", 0.8635, 0.452, 0.9179], ["O", 0.1241, 0.7762, 0.9633], ["O", 0.3925, 0.7692, 0.6706], ["Ge", 0.0441, 0.1999, 0.709], ["O", 0.9931, 0.9905, 0.634], ["Ge", 0.2119, 0.7868, 0.8165], ["Mg", 0.0216, 0.6733, 0.6525], ["Mg", 0.4629, 0.5109, 0.9035], ["O", 0.0204, 0.4993, 0.9629], ["O", 0.1841, 0.8093, 0.6314], ["O", 0.8245, 0.8487, 0.685], ["Mg", 0.9028, 0.1785, 0.8714], ["O", 0.768, 0.5673, 0.7301], ["Mg", 0.0846, 0.1092, 0.8227], ["Ge", 0.6659, 0.1698, 0.6444], ["O", 0.0658, 0.7829, 0.6878], ["Ge", 0.4218, 0.7622, 0.7062], ["O", 0.2543, 0.8136, 0.9178], ["O", 0.8925, 0.9862, 0.915], ["Ge", 0.5559, 0.8405, 0.8792], ["N", 0.7305, 0.1826, 0.8912], ["O", 0.5249, 0.0142, 0.6304], ["O", 0.7358, 0.8748, 0.9601], ["Ge", 0.1668, 0.3774, 0.9285], ["O", 0.1781, 0.0134, 0.8966], ["N", 0.4713, 0.9297, 0.8659], ["Mg", 0.5334, 0.1715, 0.7684], ["O", 0.0165, 0.0978, 0.8643], ["O", 0.9841, 0.2786, 0.9203], ["O", 0.3361, 0.717, 0.963], ["Ge", 0.4927, 0.1884, 0.9437], ["Ge", 0.2865, 0.5528, 0.7979], ["O", 0.1039, 0.295, 0.6302], ["O", 0.4526, 0.247, 0.7958], ["Ge", 0.8409, 0.2427, 0.8054], ["Mg", 0.2586, 0.8628, 0.876], ["O", 0.8287, 0.196, 0.6325], ["Mg", 0.9219, 0.9953, 0.7723], ["O", 0.7819, 0.8044, 0.7552], ["N", 0.1263, 0.696, 0.8482], ["O", 0.7224, 0.9078, 0.8631], ["Mg", 0.3546, 0.9017, 0.6521], ["O", 0.0226, 0.9645, 0.9624], ["O", 0.6395, 0.3028, 0.6317], ["O", 0.1183, 0.115, 0.6907], ["O", 0.3226, 0.3841, 0.6652], ["O", 0.2661, 0.173, 0.8433], ["Ge", 0.3418, 0.4861, 0.7334], ["Ge", 0.1775, 0.6683, 0.9435], ["Mg", 0.1659, 0.9385, 0.9367], ["Mg", 0.153, 0.1681, 0.6514], ["N", 0.955, 0.1879, 0.7899], ["O", 0.5576, 0.8767, 0.7284], ["O", 0.6932, 0.8363, 0.6328], ["Mg", 0.3205, 0.2219, 0.8844], ["Ge", 0.2168, 0.8656, 0.7083], ["O", 0.9546, 0.2406, 0.6824], ["Mg", 0.4395, 0.8721, 0.9355], ["N", 0.6472, 0.3473, 0.9588]]}, "definitions": "The barrier for holes is the channel's valence edge less the insulator's, and that for electrons is the insulator's conduction edge less the channel's. By our own rule, the glass's valence edge passes over one filled level for every 20 anions, which in oxides usually puts it 0.2 to 0.7 eV under the highest, and with nitrogen can put it further. Its conduction edge passes over up to as many empty levels that are spread over fewer than ten atoms.", "run_times": ["r²SCAN and HSE06 on the channel's crystal (4 atoms): 11 s on 16 vCPUs (Intel Xeon).", "melt, quench and vibrations of the glass with PET-MAD, 6 runs (121 atoms): 3,193 to 3,471 s each on 4 vCPUs (AMD EPYC).", "r²SCAN relaxation of the glass in the DFT code, 6 runs (121 atoms): 292 to 993 s each on 16 vCPUs (AMD EPYC, Intel Xeon).", "levels of the glass in the DFT code, once with HSE06 and twice with dielectric-dependent PBE0, 6 runs (121 atoms): 410 to 2,894 s each on 16 vCPUs (AMD EPYC, Intel Xeon).", "melt and quench of the insulator on the channel with PET-MAD, 10 runs (303 atoms): 1,592 to 7,774 s each on 16 vCPUs (AMD EPYC).", "r²SCAN relaxation of the stack in the DFT code, 10 runs (393 atoms): 361 to 806 s each on 16 vCPUs (AMD EPYC, Intel Xeon)."]}